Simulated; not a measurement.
{"formula": "CsScH2As2O8", "space_group": "P2_1/c", "property": "electric field gradients and quadrupole couplings", "method": {"name": "r²SCAN", "program": "dft", "known_error": "In our tests on 74 crystals, 83 quadrupole couplings of various elements lay typically 10% from the measured ones, and within 25% four times in five, though small ones can be far off."}, "notes": ["The gradients are for atoms at rest. Vzz is the tensor's principal value of largest size. A coupling is the size of eQVzz/h, for the isotope's tabulated quadrupole moment Q (Stone, IAEA, INDC(NDS)-0833, 2021). A site's number counts its element's sites in the structure's order.", "Our tests had no ²H. Where water or a CH₃, NH₃ or NH₄ group turns, a measured coupling is an average, and can be far smaller.", "The remaining notes are on the crystal's structure and ground state.", "The gap in r²SCAN is typically 20 to 30% too narrow, by our tests."], "caution": "Some of these results are doubtful; see the notes after them.", "structure": {"cell": {"a": 5.559, "b": 9.405, "c": 15.026, "beta": 95.66}, "sites": [["Cs", "4e", 0.2338, 0.0048, 0.3925], ["Sc", "4e", 0.2459, 0.0351, 0.8466], ["H", "4e", 0.243, 0.7076, 0.5378], ["H", "4e", 0.3279, 0.1916, 0.6718], ["As", "4e", 0.2143, 0.1499, 0.0595], ["As", "4e", 0.2785, 0.7503, 0.1892], ["O", "4e", 0.0713, 0.6308, 0.7123], ["O", "4e", 0.0749, 0.6141, 0.4241], ["O", "4e", 0.229, 0.5914, 0.2327], ["O", "4e", 0.2418, 0.1794, 0.9518], ["O", "4e", 0.2579, 0.7072, 0.0753], ["O", "4e", 0.2809, 0.183, 0.6062], ["O", "4e", 0.4102, 0.0317, 0.1063], ["O", "4e", 0.4374, 0.1955, 0.7792]], "relaxed_in": "r²SCAN", "starting_structure": "a measured one from the Crystallography Open Database"}, "values": {"sites": {"Cs": {"Vzz_1e21_V_per_m2": 6.2, "asymmetry": 0.63, "isotope": "133Cs", "quadrupole_coupling_size_MHz": 0.514, "highest_NQR_line_MHz": 0.105}, "Sc": {"Vzz_1e21_V_per_m2": 1.32, "asymmetry": 0.96, "isotope": "45Sc", "quadrupole_coupling_size_MHz": 7.04, "highest_NQR_line_MHz": 1.36}, "H1": {"Vzz_1e21_V_per_m2": 3.68, "asymmetry": 0.11, "isotope": "2H", "quadrupole_coupling_size_MHz": 0.254, "highest_NQR_line_MHz": 0.197}, "H2": {"Vzz_1e21_V_per_m2": 2.84, "asymmetry": 0.12, "isotope": "2H", "quadrupole_coupling_size_MHz": 0.196, "highest_NQR_line_MHz": 0.153}, "As1": {"Vzz_1e21_V_per_m2": 7.96, "asymmetry": 0.14, "Vzz_axis": "towards a neighbouring O", "isotope": "75As", "quadrupole_coupling_size_MHz": 59.8, "highest_NQR_line_MHz": 30.0}, "As2": {"Vzz_1e21_V_per_m2": 8.57, "asymmetry": 0.22, "Vzz_axis": "towards a neighbouring O", "isotope": "75As", "quadrupole_coupling_size_MHz": 64.4, "highest_NQR_line_MHz": 32.5}, "O1": {"Vzz_1e21_V_per_m2": 13.5, "asymmetry": 0.15, "isotope": "17O", "quadrupole_coupling_size_MHz": 8.38, "highest_NQR_line_MHz": 2.5}, "O2": {"Vzz_1e21_V_per_m2": 12.9, "asymmetry": 0.13, "isotope": "17O", "quadrupole_coupling_size_MHz": 7.97, "highest_NQR_line_MHz": 2.38}, "O3": {"Vzz_1e21_V_per_m2": 12.9, "asymmetry": 0.08, "isotope": "17O", "quadrupole_coupling_size_MHz": 8.02, "highest_NQR_line_MHz": 2.4}, "O4": {"Vzz_1e21_V_per_m2": 13.2, "asymmetry": 0.15, "isotope": "17O", "quadrupole_coupling_size_MHz": 8.19, "highest_NQR_line_MHz": 2.45}, "O5": {"Vzz_1e21_V_per_m2": -14.1, "asymmetry": 0.82, "isotope": "17O", "quadrupole_coupling_size_MHz": 8.72, "highest_NQR_line_MHz": 2.38}, "O6": {"Vzz_1e21_V_per_m2": -12.4, "asymmetry": 0.9, "isotope": "17O", "quadrupole_coupling_size_MHz": 7.67, "highest_NQR_line_MHz": 2.06}, "O7": {"Vzz_1e21_V_per_m2": 13.2, "asymmetry": 0.12, "isotope": "17O", "quadrupole_coupling_size_MHz": 8.2, "highest_NQR_line_MHz": 2.45}, "O8": {"Vzz_1e21_V_per_m2": 13.0, "asymmetry": 0.24, "isotope": "17O", "quadrupole_coupling_size_MHz": 8.05, "highest_NQR_line_MHz": 2.39}}}, "ground_state": {"method": "r²SCAN", "program": "dft", "energy_above_hull_meV_per_atom": 0, "magnetic_order": "none"}, "notes_on_the_results": {"notes": ["By Löwdin's projections, As1's p orbital along the axis of Vzz holds 0.66 electrons, and the two across it 0.66 each on average; As2's p orbital along the axis of Vzz holds 0.66 electrons, and the two across it 0.66 each on average. These counts move charge from anions to cations, so they compare only between sites with like neighbours, and to about 0.03 electron. In our tests an imbalance of under 0.2 electron followed the gradient poorly.", "Where the asymmetry is near 1, Vzz's sign and axis say little."]}, "run_times": {"this_property": ["r²SCAN single point with electric field gradients (56 atoms, 48 k-points): 52 s on 16 vCPUs (Intel Xeon).", "r²SCAN single point (56 atoms, 48 k-points): 78 s on 16 vCPUs (Intel Xeon).", "Together these used 35 vCPU-minutes."]}}